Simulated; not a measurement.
{"formula": "Fe2SbI8", "space_group": "Cm", "property": "Mössbauer parameters", "of": {"nucleus": "121Sb"}, "method": {"name": "r²SCAN+rVV10", "program": "dft", "known_error": "In our tests its isomer shifts missed 16 measured ones by 0.5 mm/s on average, and its quadrupole couplings missed 83 measured ones of various elements, three of them Sb's, by 10% in the median."}, "notes": ["The parameters are for atoms at rest. Velocities are for the γ ray of 37.13 keV. They are calculated without the U, on the structure and in the magnetic order that r²SCAN+U+rVV10 gave. The coupling is eQVzz, for the ground level's tabulated quadrupole moment Q of −543 mb (Stone, IAEA, INDC(NDS)-0833, 2021).", "The hyperfine field rests on the calculated magnetic order, leaves out its orbital and dipolar parts, and isn't given as a value. At Sb in Pd₂MnSb it was 15% too large (Phys. Rev. C 13, OSTI 7362589).", "The isomer shift is against InSb, from the density at the nucleus by a straight line that is fitted to the measured shifts of 16 sites. In our tests that line put InSb itself at +0.47 mm/s, and not at zero. How well it ranks similar crystals hasn't been tested.", "Spin–orbit coupling is left out, which can move the gradients at and beside Sb and I. In our tests it moved some heavy elements' by next to nothing, and Bi's in Bi₂Se₃ by over half.", "The gradients are those of the magnetic state, whose order, uneven filling of the orbitals or slight distortion can give a site a gradient or an asymmetry that the structure's symmetry forbids.", "The remaining notes are on the crystal's structure and ground state.", "In our tests on five chlorides and bromides, the gap in r²SCAN with a U was up to 1.5 eV too narrow.", "With spin–orbit coupling a gap in r²SCAN+U+rVV10 is usually too narrow, so it needn't be nearer the real one than the gap without.", "r²SCAN+U+rVV10 can choose the wrong magnetic order, or give one to a crystal that really has none.", "With a U, an order of the d orbitals can distort a crystal far more than it really does."], "caution": "The crystal's structure or ground state is in some doubt; see the notes after the results.", "values": {"sites": {"Sb": {"isomer_shift_mm_per_s": -7.8, "quadrupole_coupling_mm_per_s": 0.87, "Vzz_1e21_V_per_m2": -1.99, "asymmetry": 0.13, "Vzz_axis": "at 57° to its shortest bond (to I)", "contact_hyperfine_field_T": null}}}, "structure": {"cell": {"a": 14.837, "b": 8.506, "c": 6.97, "beta": 92.56}, "sites": [["Fe", "2a", 0, 0, 0], ["Fe", "2a", 0.3563, 0, 0.2272], ["Sb", "2a", 0.1747, 0, 0.6205], ["I", "2a", 0.0042, 0, 0.3832], ["I", "2a", 0.3606, 0, 0.8584], ["I", "2a", 0.5188, 0, 0.3436], ["I", "2a", 0.837, 0, 0.8704], ["I", "4b", 0.0989, 0.2417, 0.865], ["I", "4b", 0.2694, 0.2411, 0.3538]], "relaxed_in": "r²SCAN+U+rVV10 (U = 2.5 eV on Fe)", "starting_structure": "a calculated one from the Open Quantum Materials Database"}, "ground_state": {"method": "r²SCAN+U+rVV10", "program": "dft", "energy_above_hull_meV_per_atom": 82, "magnetic_order": "antiferromagnetic"}, "notes_on_the_results": {"notes": ["At Sb the calculation gives a contact hyperfine field of size 44.2 T.", "By Löwdin's projections, Sb's valence shell holds 1.96 s and 2.45 p electrons, of which the p orbital along the axis of Vzz holds 0.83 electrons, and the two across it 0.81 each on average. These counts move charge from anions to cations, so they compare only between sites with like neighbours, and to about 0.03 electron. In our tests an imbalance of under 0.2 electron followed the gradient poorly. In a few test crystals an s electron was worth about −19 mm/s of shift, and a p electron +1.", "The remaining notes are on the crystal's structure and ground state.", "The crystal's relaxation began in space group C2/m with 11 atoms in the primitive cell, and didn't keep that symmetry.", "The electrons with a U may settle in several states, and this is the lowest that a search found in this cell.", "The ground state's band edges weren't searched for again with spin–orbit coupling, so its gap with that may be too wide."]}, "run_times": {"this_property": ["r²SCAN+rVV10 single point, 3 runs (22 atoms, spin-polarised): from 2.4 min (12 k-points) to 11 min (48 k-points) on 16 vCPUs (Intel Xeon), summing to 23 min.", "r²SCAN+rVV10 single point with electric field gradients (22 atoms, 48 k-points, spin-polarised): 4.5 min on 16 vCPUs (Intel Xeon).", "Together these used 7.3 vCPU-hours."]}}